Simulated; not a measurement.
{"formula": "Ru2TiGe", "space_group": "Fm-3m", "property": "pair of antisites", "of": {"defect": "Ge and Ti on each other's sites", "charge": 0}, "method": {"name": "r²SCAN supercell, relaxed in a fixed cell", "program": "dft", "known_error": "It wasn't checked against measurement; in our tests larger cells changed it by up to 0.52 eV, and may change it by more where the two atoms aren't neighbours or leave their sites."}, "notes": ["Two nearby atoms of unlike elements, from among Ge, Ru and Ti, were exchanged in a supercell of 64 atoms that repeats every 10.5 Å, and all atoms were relaxed in the fixed cell.", "Only the neutral defect was calculated, though in a crystal with a gap a charged one may cost less.", "The remaining notes are on the crystal's structure and ground state.", "In an intermetallic compound, boride, carbide or silicide of a transition metal, the gap in r²SCAN can be too wide as well as too narrow."], "structure": {"cell": {"a": 6.039}, "sites": [["Ru", "8c", 0.25, 0.25, 0.25], ["Ti", "4a", 0, 0, 0], ["Ge", "4b", 0.5, 0.5, 0.5]], "relaxed_in": "r²SCAN", "starting_structure": "a calculated one from the Materials Cloud three-dimensional crystals database, as copied in the data set Massive Atomic Diversity"}, "values": {"energy_to_exchange_two_nearby_atoms_eV": 1.57}, "ground_state": {"method": "r²SCAN", "program": "dft", "energy_above_hull_meV_per_atom": 0, "magnetic_order": "none"}, "notes_on_the_results": {"notes": ["The cheapest pair is Ge–Ti (3.02 Å), whose exchange takes 1.57 eV.", "The mean distance to the atoms that were nearest to each site goes from 2.62 to 2.60 Å with Ti on Ge's site (8 Ru) and from 2.62 to 2.58 Å with Ge on Ti's site (8 Ru).", "The crystal's gap in r²SCAN is 0.07 eV, and the swap leaves no level deep in it, and no free electrons or holes.", "A learned potential (PET-OMat) gave DFT its first guess, and found no other low minimum by pushing the atoms around this pair, leaving aside any in which it goes back. Further pairs were relaxed only with that potential, which puts Ru–Ti (2.62 Å) and Ge–Ru (2.62 Å) higher, though it can misrank them."]}, "run_times": {"this_property": ["The learned potential PET-OMat, relaxations of a supercell with an antisite pair (64 atoms, 3 defect positions): 25 s on 16 vCPUs (AMD EPYC).", "r²SCAN relaxation in a fixed cell, 2 runs (64 atoms, 3×3×3 k-mesh, 4 steps): 42 to 71 s each on 16 vCPUs (Intel Xeon).", "r²SCAN single point, 3 runs (64 atoms): from 38 s (3×3×3 k-mesh, spin-polarised) to 3.1 min (6×6×6 k-mesh) on 16 vCPUs, summing to 5.5 min.", "r²SCAN single point, 2 runs (4 atoms): 5 s (432 k-points) and 9 s (3,456 k-points) on 4 vCPUs (Intel Xeon).", "Together these used 2.1 vCPU-hours.", "Its runs, timed or not, include those on the perfect crystal."]}}